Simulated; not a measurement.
{"formula": "ZrVPt6", "space_group": "P4/mmm", "property": "magnetocrystalline anisotropy and orbital moments", "method": {"name": "r²SCAN with spin–orbit coupling, in the projected form, by second variation, summed by tetrahedra", "program": "dft", "known_error": "On 20 ferromagnetic metals in our tests, given their measured structures and orders, it had the measured easy direction for 16 and the anisotropy constant within a factor of two for 10, but another order can reverse its sign. r²SCAN has no unique form for spins that can tilt. On 60 random magnets with small cells, in the DFT code but with smearing, older PAW data and coarser k-meshes, the spin–orbit part in its multicollinear form, which we trust less, differed from the projected form's by a median of 21%, and had the other sign for 6. In the projected form, second variation came within 10% of self-consistent runs for 56 of the 58 of those that had both."}, "notes": ["With so heavy an element, second variation can be a third off a self-consistent result.", "The anisotropy is for 0 K, and includes the dipolar energy. We haven't tested the orbital moments against measurements.", "An element's sites are numbered as they come in the structure.", "The remaining notes are on the crystal's structure and ground state.", "r²SCAN can give a metal moments that are too large, or that the real one lacks, and can choose the wrong order."], "structure": {"cell": {"a": 3.967, "c": 7.925}, "sites": [["Zr", "1a", 0, 0, 0], ["V", "1b", 0, 0, 0.5], ["Pt", "1c", 0.5, 0.5, 0], ["Pt", "1d", 0.5, 0.5, 0.5], ["Pt", "4i", 0, 0.5, 0.2562]], "relaxed_in": "r²SCAN", "starting_structure": "a calculated one from the Alexandria database"}, "values": {"anisotropy_constant_MJ_per_m3": 0.31, "anisotropy_energy_meV_per_magnetic_atom": 0.24, "easy_axis": "c", "direction_is_clear_of_the_k_point_error": true, "spin_magnetisation_T": 0.15, "orbital_moments_μB": {"spins along c": {"V": 0.04, "Pt1": 0.001, "Pt2": 0.031, "Pt3": 0.018}, "spins along a": {"V": 0.007, "Pt1": 0.002, "Pt2": 0.037, "Pt3": 0.017}}}, "ground_state": {"method": "r²SCAN", "program": "dft", "energy_above_hull_meV_per_atom": 21, "magnetic_order": "ferromagnetic"}, "notes_on_the_results": {"notes": ["Spin–orbit coupling is added to the collinear state by second variation. In r²SCAN the spin moments within atomic spheres are V 1.73, Pt2 −0.04, Pt3 −0.04 μB.", "The easy axis is c. Spins at right angles to it, along a, cost 0.243 meV per magnetic atom more, so K = 0.312 MJ/m³, to within about 0.062 from the k-points and how they are summed.", "In meV per magnetic atom, the energy along a less that along c is made of +0.257 from spin–orbit coupling in second variation with smearing, −0.004 from removing the smearing and −0.010 from the dipolar fields between the atoms (without a sample's shape). Half the change in each element's spin–orbit energy is Zr +0.023, V −0.098, Pt +0.107. That splits what two elements cause together equally between them, and would add up to the first part if second order were exact. Here the shares add up to +0.032, which is far from it, so they are at best a rough guide to which element causes the anisotropy.", "Orbital moments are means over a site's atoms, projected on orthogonalised (Löwdin) atomic orbitals, in second variation, and positive where parallel to the atom's spin.", "The anisotropy field 2|K|/M would be 5.2 T and the hardness 4.13, but no field, magnetic hardness or energy product is given as a value where μ₀M is under 0.2 T.", "The dipolar part is summed over the spin density of the run without spin–orbit coupling. It leaves out each atom's field on itself, taking an atom to be all the points that lie nearest to it.", "In its projected form, r²SCAN sees the spin density only along the direction that is being tested, so a tilt of the spins away from that direction has no exchange field.", "By the DFT code's own check, second variation's spin–orbit part may be off even in sign, through terms of higher order in the coupling or too coarse a k-mesh.", "The finest k-mesh has 3,456 points. The directions' energies are summed on it by tetrahedra, which have no smearing but converge more slowly with the k-mesh. The density, the spin and orbital moments and the elements' shares have a Gaussian smearing of 0.1 eV. The PAW data and the cutoff, of 627 eV, are the defaults of the DFT code."]}, "run_times": {"this_property": ["r²SCAN single point (8 atoms, 432 k-points, spin-polarised): 41 s on 4 vCPUs (Intel Xeon).", "NumPy and SciPy, dipolar sum over the spin density: 10 s on 4 vCPUs (Intel Xeon).", "r²SCAN single point with force-theorem magnetic anisotropy, continued from the converged state (8 atoms, 432 k-points, 3,456-point k-mesh for the non-self-consistent bands, spin-polarised): 5.2 min on 4 vCPUs (Intel Xeon).", "Together these used 24 vCPU-minutes."]}}